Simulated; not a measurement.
{"formula": "Hf4ZrIn", "space_group": "C2/m", "property": "plasma frequency and Fermi velocity", "method": {"name": "r²SCAN", "program": "The DFT code and BoltzTraP2 26.3.1", "known_error": "In our tests on 28 metals, its plasma frequencies missed the measured ones by 13% in the median and were mostly too high, most of all in the magnets Fe and FeSn, at 1.7 and 2.6 times the measured."}, "notes": ["BoltzTraP2 interpolated the bands from 3913 irreducible k-points. The sums over the Fermi surface are at 300 K, without spin–orbit coupling. The plasma frequency is Drude's, unscreened. All electrons are taken to have one mean free path λ, which isn't calculated. Correlations that make electrons heavier are left out."], "structure": {"cell": {"a": 5.477, "b": 9.397, "c": 5.497, "beta": 109.74}, "sites": [["Hf", "4g", 0, 0.339, 0], ["Hf", "4h", 0, 0.1684, 0.5], ["Zr", "2a", 0, 0, 0], ["In", "2d", 0, 0.5, 0.5]], "relaxed_in": "r²SCAN", "starting_structure": "a calculated one from the Alexandria database"}, "values": {"plasma_frequency_eV": 3.12, "rms_fermi_velocity_1e5_m_per_s": 2.79, "resistivity_times_mean_free_path_1e-16_ohm_m2": 15.2, "lowest_plasma_frequency_eV": 2.97, "highest_plasma_frequency_eV": 3.32, "resistivity_times_mean_free_path_along_best_axis_1e-16_ohm_m2": 13.4, "resistivity_times_mean_free_path_along_worst_axis_1e-16_ohm_m2": 16.7}, "ground_state": {"method": "r²SCAN", "program": "dft", "energy_above_hull_meV_per_atom": 85, "magnetic_order": "none"}, "notes_on_the_results": {"notes": ["The plasma frequency is 3.32 eV at 3° from the normal to the bc plane, 3.05 at 3° from c and 2.97 along b, with a root mean square of 3.12. On their own k-mesh, these sums have 1.06 states per eV and atom at the Fermi level.", "The resistivity times λ is 13.4 × 10⁻¹⁶ Ω m² at 10° from a, 15.8 at 10° from the normal to the ab plane and 16.7 along b, with a harmonic mean of 15.2."]}, "run_times": {"this_property": ["r²SCAN single point with band energies (6 atoms, 7×7×7 k-mesh, bands at 165 k-points): 43 s on 4 vCPUs (Intel Xeon).", "r²SCAN single point with band energies, 7 runs (6 atoms, 7×7×7 k-mesh): from 12 s (bands at 476 k-points) to 29 s (bands at 1,956 k-points) on 16 vCPUs (AMD EPYC), summing to 2.2 min.", "BoltzTraP2, band interpolation and Boltzmann transport, 3 runs (6 atoms, 5 bands): from 4 s (165 irreducible k-points) to 9 s (1,241 irreducible k-points) on 4 vCPUs (AMD EPYC), summing to 18 s.", "BoltzTraP2, band interpolation and Boltzmann transport (6 atoms, 5 bands, 3,913 irreducible k-points): 2.0 min on 32 vCPUs (AMD EPYC).", "Together these used 1.7 vCPU-hours."]}}